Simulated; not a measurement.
{"formula": "CaSe", "space_group": "Fm-3m", "property": "the gap and the moments in a hybrid functional", "method": {"name": "a hybrid functional, starting from the crystal as relaxed in r²SCAN+rVV10", "program": "dft", "settings": {"hybrid": "r2SCAN0"}, "run_in": "r²SCAN0", "as_run": ["The DFT code calculated the crystal as relaxed in r²SCAN+rVV10, with no atom moved, in r²SCAN0, which has 25% exact exchange at every range, with the rest of exchange and correlation from r²SCAN."], "in_general": "Bands and any moments are made self-consistent in the hybrid from the ground state's magnetic order, with atoms held and without spin–orbit coupling. The less a crystal screens, the more exact exchange it needs. In our tests against 125 nonmagnetic solids' measured gaps, HSE06 was mostly nearer where PBE0 gave under 5 eV, which averaged 0.5 too wide. PBE0 was nearer above. Beyond 6.5 eV both fell short. The DFT code gives the levels and the moments, and our own scripts find the band edges among them."}, "notes": ["The DFT code calculated the crystal as relaxed in r²SCAN+rVV10, with no atom moved, in r²SCAN0, which has 25% exact exchange at every range, with the rest of exchange and correlation from r²SCAN."], "structure": {"cell": {"a": 5.909}, "sites": [["Ca", "4a", 0, 0, 0], ["Se", "4b", 0.5, 0.5, 0.5]], "relaxed_in": "r²SCAN+rVV10", "starting_structure": "a measured one from the Crystallography Open Database"}, "values": {"band_gap_by_r²SCAN0_in_eV": 3.94}, "notes_on_the_results": {"notes": ["Band gap (r²SCAN0): 3.94 eV, indirect, from Γ to X. The least direct gap is 5.02 eV, at X. r²SCAN+rVV10's own gap is 2.45 eV, and its least direct gap is 3.41 eV."]}, "run_times": {"this_calculation": ["r²SCAN0 single point (2 atoms, 6×6×6 k-mesh): 3 s on 16 vCPUs (Intel Xeon)."]}}